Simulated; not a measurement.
{"formula": "BaZnIn2Sn", "space_group": "I4mm", "property": "Mössbauer parameters", "of": {"nucleus": "119Sn"}, "method": {"name": "r²SCAN", "program": "dft", "known_error": "In our tests its isomer shifts missed 27 measured ones by 0.12 mm/s on average, and its splittings were typically a quarter off, and too large for tin(II)."}, "notes": ["The parameters are for atoms at rest. Velocities are for the γ ray of 23.87 keV. The splitting has the sign of eQVzz, for the excited level's tabulated quadrupole moment Q of −132 mb (Stone, IAEA, INDC(NDS)-0833, 2021).", "The isomer shift is against CaSnO₃ or SnO₂, from the density at the nucleus by a straight line that is fitted to the measured shifts of 27 sites. How well it ranks similar crystals hasn't been tested.", "Spin–orbit coupling is left out, which can move the gradients at and beside In and Sn. In our tests it moved some heavy elements' by next to nothing, and Bi's in Bi₂Se₃ by over half."], "values": {"sites": {"Sn": {"isomer_shift_mm_per_s": 2.01, "quadrupole_splitting_mm_per_s": 0.17, "Vzz_1e21_V_per_m2": -2.01, "asymmetry": 0, "Vzz_axis": "along c (towards a neighbouring Zn)"}}}, "structure": {"cell": {"a": 4.89, "c": 11.639}, "sites": [["Ba", "2a", 0, 0, 0], ["Zn", "2a", 0, 0, 0.3719], ["In", "4b", 0, 0.5, 0.2579], ["Sn", "2a", 0, 0, 0.6034]], "relaxed_in": "r²SCAN", "starting_structure": "a guess, made by putting other elements into another crystal's structure, and relaxing or resizing it with learned potentials"}, "ground_state": {"method": "r²SCAN", "program": "dft", "energy_above_hull_meV_per_atom": 7, "magnetic_order": "none"}, "notes_on_the_results": {"notes": ["By Löwdin's projections, Sn's valence shell holds 1.36 s and 2.94 p electrons, of which the p orbital along the axis of Vzz holds 1.06 electrons, and the two across it 0.94 each on average. These counts move charge from anions to cations, so they compare only between sites with like neighbours, and to about 0.03 electron. In our tests an imbalance of under 0.2 electron followed the gradient poorly. In a few test crystals an s electron was worth about +3.6 mm/s of shift, and a p electron −0.4."]}, "run_times": {"this_property": ["r²SCAN single point with electric field gradients (5 atoms, 3,087 k-points): 15 s on 16 vCPUs (AMD EPYC).", "r²SCAN single point with electric field gradients (5 atoms, 1,600 k-points): 37 s on 4 vCPUs (AMD EPYC).", "r²SCAN single point (5 atoms, 600 k-points): 26 s on 4 vCPUs (AMD EPYC).", "Together these used 8.2 vCPU-minutes."]}}